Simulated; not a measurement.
{"material": "Hf0.5Zr0.5O2 with Si on 6.25% of the cation sites, as a (111) film at +1% biaxial strain", "series": ["Hf0.5Zr0.5O2 with 2 Si on cation sites, in a cell of 32 formula units, as a (111) film: the strain changes", "Fluorite oxides with 2 Si on cation sites, in a cell of 32 formula units, as a (111) film at +1% strain: the host changes", "Hf0.5Zr0.5O2 with 2 X on cation sites, in a cell of 32 formula units, as a (111) film at +1% strain: the element X changes"], "method": "Plane-wave PAW DFT in our DFT code, with static nuclei, in a neutral periodic cell of 32 formula units, Hf15Zr15Si2O64. Structures were searched with the learned potential PET-MAD, which also proposed the steps, and relaxed on r²SCAN+rVV10's forces at the k-point (¼, ¼, ¼). Values in r²SCAN, PBEsol and LDA are each relaxed again in that functional, on its own lattice, and HSE06's are single points on the r²SCAN+rVV10 structures. Energies, gaps and charges are taken on four k-points that include Γ, after a search for lower electronic states, which also tries spin in the main method, and in the others if the gap is narrow. A gap is between the last filled and the first empty level there, a defect's included. The smooth cutoff is centred at 570 eV, or 510 eV in HSE06. The film is a bulk cell with no surfaces, whose plane is held at this strain from the same composition's stress-free polar phase (positive is tensile). It can stretch and shear out of that plane. The polar phase's long axis is a, its polar and spacer layers alternate along b, and its polar axis is c. Space groups are those of the pure oxides. Each phase was tested for a plateau by relaxing its atoms further, towards 0.001 eV/Å, and then its cell if they moved, and any fall of over 0.5 meV per formula unit was kept. The cations are in one fixed quasi-random arrangement. Coordinations are Hoppe's effective ones, with their weighted bond lengths. The search for the tetragonal phase leans against forms in which Hf and Zr lose their eighth bond, and of two searches for a sevenfold phase, one that keeps it whole is preferred to one that half collapses. Each rival phase is clamped to the same plane, in the lowest of the orientations that fit it best. The polar phase has the film's named orientation, and is listed again in its own lowest one, which is the fair match for its rivals. Lattices are in the first one's axes. The orientations that are tried follow the pure phase's shape and symmetry, so with dopants or vacancies an untried one can lie lower. The other methods keep the main one's orientations, which needn't be their lowest, as the functionals differ in how far they favour a denser one. A phase that wasn't found may last in an orientation that fits less well. Two cells' levels are lined up by the mean electrostatic potential at their O atoms. There is no vibrational, surface or interface energy.", "known_errors": ["The checks against measurements give mean differences, for r²SCAN+rVV10 unless another method is named. Our marks were set beforehand. A value's is in brackets, and changes between compositions or stresses have to be within 50% of their size, with 80% going the right way.", "The polar phase's lattice constants, against measured ones of HfO2 with Ce, Y or Zr and of ZrO2: 0.6% off on 16 values (mark 1%). This met our marks.", "The HSE06 gap, against a film of Hf0.5Zr0.5O2: 6% too high on 1 value (mark 10%). This met our marks.", "The tetragonal phase's energy over the monoclinic's at 0 K, against the heats of that change in hot HfO2 and ZrO2: 28% too high on 2 values (mark 30%); the change is 98% off. This missed our marks.", "Whether the dopants with which one lab found a high remanent polarisation (Y, La, Sr, Ba, Nd, Sm and Er) favour polar over monoclinic HfO2, at 6.25%, more than those with a low one (Al, Ga, In, Mg, Co and Ni): 42 of 42 pairs go the right way. This met our marks. The order within either group wasn't tested.", "Which way HfO2's phases move with more Y, Sr, Ba, Mg or Ce, against experiment: 5 of 6 go the right way. This met our marks. The wrong one is Mg's.", "Other dopants weren't checked, nor the effects of vacancies or strain.", "VASP's r²SCAN+rVV10 differs by 6% on 23 energies (of 36 meV per formula unit on average).", "In undoped crystals, on 33 energies (of 47 meV per formula unit on average), the differences from the RPA are 6% for r²SCAN+rVV10, 33% for r²SCAN, 13% for PBEsol, 35% for LDA and 50% for HSE06.", "A doped cell's stress-free phases are searched twice, the second time harder. So a lower form may remain.", "Another quasi-random arrangement of the dopants changed 84 energies between phases by 24% on average, and 28 meV per formula unit at most."], "doubts": ["Some of these results are doubtful; see the notes after them."], "energy_over_the_monoclinic_phase_meV_per_formula_unit": {"antipolar orthorhombic (Pbca)": {"r²SCAN+rVV10": -8.3, "r²SCAN": 15.8, "PBEsol": -0.8, "HSE06": 30.4, "methods_agree_on_the_sign": "no among these, but there is no value in LDA"}, "tetragonal (P4₂/nmc)": {"r²SCAN+rVV10": -67.2, "r²SCAN": -52.7, "PBEsol": -54.0, "HSE06": -38.3, "methods_agree_on_the_sign": "yes among these, but there is no value in LDA"}}, "lowest_of_these": {"r²SCAN+rVV10": "tetragonal", "r²SCAN": "tetragonal", "PBEsol": "tetragonal", "HSE06": "tetragonal"}, "phases": {"polar orthorhombic (Pca2₁)": {"search": "PET-MAD relaxed 1 start, of which 0 kept this phase, and r²SCAN+rVV10 refined 1.", "not_found": "In r²SCAN+rVV10 it distorted past our own limits for counting it as that phase, or changed its variant. It ended 0.26 Å rms from the pure polar phase, with 3 atoms over 0.7 Å from its sites, and 27% of the way to the Pbcn phase. That end lies at -40.6 meV per formula unit from the monoclinic phase."}, "monoclinic (P2₁/c)": {"search": "PET-MAD relaxed 20 starts, of which 17 kept this phase, and r²SCAN+rVV10 refined 4.", "r²SCAN+rVV10": {"a_b_c_A": [5.037, 5.4, 5.196], "angles_deg": [85.4, 92.4, 89.8], "volume_per_cation_site_A3": 35.19, "by_element": {"Si": {"coordination": 4.8, "bond_A": 1.742, "bader_charge_e": 3.3}, "Hf": {"coordination": 6.0, "bond_A": 2.106, "bader_charge_e": 2.73}, "Zr": {"coordination": 6.1, "bond_A": 2.127, "bader_charge_e": 2.69}, "O": {"coordination": 2.9, "bond_A": 2.074, "bader_charge_e": -1.38}}, "mean_stress_in_the_plane_GPa": 5.1}, "r²SCAN": {"a_b_c_A": [5.051, 5.428, 5.215], "angles_deg": [85.2, 92.4, 89.7]}, "PBEsol": {"a_b_c_A": [5.034, 5.402, 5.192], "angles_deg": [85.3, 92.2, 89.6]}, "gap_eV": {"r²SCAN+rVV10": 4.51, "r²SCAN": 4.47, "PBEsol": 4.01, "HSE06": 5.67}}, "antipolar orthorhombic (Pbca)": {"search": "PET-MAD relaxed 20 starts, of which 20 kept this phase, and r²SCAN+rVV10 refined 2.", "r²SCAN+rVV10": {"a_b_c_A": [5.238, 5.04, 5.078], "angles_deg": [90.5, 91.4, 91.6], "volume_per_cation_site_A3": 33.49, "by_element": {"Si": {"coordination": 4.3, "bond_A": 1.724, "bader_charge_e": 3.27}, "Hf": {"coordination": 6.7, "bond_A": 2.138, "bader_charge_e": 2.73}, "Zr": {"coordination": 6.7, "bond_A": 2.154, "bader_charge_e": 2.69}, "O": {"coordination": 3.1, "bond_A": 2.093, "bader_charge_e": -1.37}}, "mean_stress_in_the_plane_GPa": 5.2}, "r²SCAN": {"a_b_c_A": [5.253, 5.054, 5.094], "angles_deg": [90.5, 91.5, 91.7]}, "PBEsol": {"a_b_c_A": [5.231, 5.034, 5.07], "angles_deg": [90.6, 91.4, 91.6]}, "LDA": {"a_b_c_A": [5.193, 4.989, 5.021], "angles_deg": [90.7, 91.2, 91.4]}, "gap_eV": {"r²SCAN+rVV10": 4.1, "r²SCAN": 4.09, "PBEsol": 3.58, "LDA": 3.56, "HSE06": 5.24}}, "tetragonal (P4₂/nmc)": {"search": "PET-MAD relaxed 19 starts, of which 19 kept this phase, and r²SCAN+rVV10 refined 4.", "r²SCAN+rVV10": {"a_b_c_A": [5.204, 5.032, 5.112], "angles_deg": [90.2, 91.4, 92.1], "volume_per_cation_site_A3": 33.43, "by_element": {"Si": {"coordination": 4.0, "bond_A": 1.668, "bader_charge_e": 3.31}, "Hf": {"coordination": 6.2, "bond_A": 2.109, "bader_charge_e": 2.73}, "Zr": {"coordination": 6.6, "bond_A": 2.145, "bader_charge_e": 2.7}, "O": {"coordination": 3.0, "bond_A": 2.067, "bader_charge_e": -1.38}}, "mean_stress_in_the_plane_GPa": 0.0, "rms_shift_from_the_pure_phase_A": 0.3, "share_of_Hf_and_Zr_with_eight_bonds_of_those_that_vacancies_allow": 0.37}, "r²SCAN": {"a_b_c_A": [5.223, 5.041, 5.128], "angles_deg": [90.3, 91.5, 92.2]}, "PBEsol": {"a_b_c_A": [5.189, 5.026, 5.107], "angles_deg": [90.2, 91.4, 92.2]}, "LDA": {"a_b_c_A": [5.134, 4.99, 5.062], "angles_deg": [90.2, 91.4, 92.1]}, "gap_eV": {"r²SCAN+rVV10": 4.68, "r²SCAN": 4.67, "PBEsol": 4.17, "LDA": 4.2, "HSE06": 5.85}}, "best-oriented polar": {"search": "PET-MAD relaxed 18 starts, of which 13 kept this phase, and r²SCAN+rVV10 refined 1.", "not_found": "In r²SCAN+rVV10 it distorted past our own limits for counting it as that phase. It ended 0.25 Å rms from the pure polar phase, with 3 atoms over 0.7 Å from its sites, and 27% of the way to the Pbcn phase. That end lies at -39.4 meV per formula unit from the monoclinic phase."}, "non-polar orthorhombic (Pbcn)": {"not_found": "It wasn't found without stress, so it wasn't tried as a film."}}, "r²SCAN+rVV10_structure_of_the_polar_start's_end": {"cell_A": [[10.563, -0.027, -0.092], [-0.131, 10.119, -0.092], [-0.131, -0.027, 10.093]], "fractional_positions": {"Si": "0.0537 0.9578 0.9760; 0.2197 0.4896 0.2611", "Hf": "0.0112 0.0168 0.5094; 0.9837 0.2427 0.7670; 0.0090 0.5088 0.4894; 0.9889 0.7750 0.2675; 0.2601 0.2444 0.5039; 0.2553 0.7317 0.4797; 0.4821 0.2518 0.2546; 0.4798 0.2499 0.7573; 0.5319 0.5126 0.9968; 0.5094 0.5061 0.4958; 0.4842 0.7572 0.2575; 0.7292 0.0058 0.7554; 0.7618 0.2441 0.9998; 0.7648 0.2410 0.5062; 0.7788 0.7502 0.0027", "Zr": "0.9822 0.2377 0.2451; 0.0257 0.5098 0.0113; 0.9838 0.7390 0.7430; 0.2324 0.0150 0.2457; 0.2393 0.9987 0.7490; 0.2636 0.2544 0.0125; 0.2260 0.5060 0.7397; 0.2813 0.7248 0.0012; 0.5066 0.0103 0.9989; 0.5111 0.0139 0.5012; 0.4809 0.7385 0.7403; 0.7321 0.0187 0.2424; 0.7378 0.4981 0.2616; 0.7349 0.5111 0.7460; 0.7550 0.7478 0.4969", "O": "0.1432 0.1618 0.1418; 0.1105 0.1422 0.3866; 0.1393 0.1423 0.6398; 0.0812 0.0984 0.8955; 0.0764 0.4128 0.1907; 0.1839 0.4111 0.4146; 0.0652 0.4007 0.6571; 0.1686 0.3841 0.9020; 0.1984 0.5909 0.1224; 0.1075 0.6314 0.3558; 0.1283 0.6438 0.6143; 0.1176 0.6367 0.8749; 0.0662 0.9201 0.1362; 0.1511 0.8863 0.3893; 0.0692 0.9036 0.6681; 0.1830 0.8877 0.9200; 0.3853 0.1181 0.1311; 0.3565 0.1065 0.3813; 0.3857 0.1097 0.6311; 0.3462 0.1172 0.8817; 0.3152 0.3690 0.1907; 0.4280 0.3363 0.4339; 0.3171 0.3449 0.6759; 0.4315 0.3464 0.9356; 0.4380 0.6474 0.1010; 0.3423 0.5951 0.3446; 0.3760 0.6063 0.6057; 0.3689 0.5976 0.8634; 0.3170 0.8516 0.1681; 0.4128 0.8433 0.4241; 0.3114 0.8398 0.6586; 0.4245 0.8515 0.9045; 0.6290 0.1531 0.1244; 0.6107 0.1473 0.3750; 0.6358 0.1425 0.6265; 0.5978 0.1370 0.8738; 0.5688 0.4094 0.1779; 0.6751 0.4066 0.4343; 0.5620 0.4109 0.6752; 0.6808 0.4051 0.9149; 0.6821 0.6217 0.1147; 0.6032 0.6399 0.3691; 0.6294 0.6417 0.6191; 0.6177 0.6510 0.8708; 0.5677 0.9096 0.1692; 0.6651 0.9051 0.4177; 0.5653 0.9050 0.6700; 0.6833 0.9125 0.9322; 0.8733 0.1170 0.1252; 0.8619 0.1098 0.3781; 0.8876 0.1108 0.6264; 0.8387 0.1344 0.8597; 0.8304 0.3609 0.1626; 0.9174 0.3508 0.4141; 0.8210 0.3455 0.6761; 0.9319 0.3496 0.9306; 0.9398 0.6532 0.1131; 0.8619 0.6228 0.3671; 0.8819 0.6061 0.6169; 0.8663 0.6168 0.8728; 0.8193 0.8508 0.1843; 0.9172 0.8548 0.4369; 0.8139 0.8409 0.6792; 0.9375 0.8666 0.9156"}}, "notes_on_the_results": {"doubts": ["The cell that is listed as the monoclinic phase is strongly distorted, and lies 39% of the way to the tetragonal phase.", "In LDA, the monoclinic phase relaxed to a structure nearer to the tetragonal phase. It ended 0.39 Å rms from the pure tetragonal phase, with 5 atoms over 0.7 Å from its sites, and 14% of the way to the polar phase.", "The cell that is listed as tetragonal is so only on average. It has distorted with the cell's own period, and only 37% of the Hf and Zr that could have eight bonds keep them. An undistorted tetragonal phase would lie higher."]}, "run_times": ["one phase's search with PET-MAD, and its r²SCAN+rVV10 relaxations in our DFT code, 5 runs (96 atoms): 204 to 823 s each on 4 vCPUs (AMD EPYC).", "one phase's search with PET-MAD, and its r²SCAN+rVV10 relaxations in our DFT code, 5 runs (96 atoms): 282 to 672 s each on 8 vCPUs (AMD EPYC).", "tighter r²SCAN+rVV10 relaxations of the phases in our DFT code, 4 runs (96 atoms): 70 to 140 s each on 8 vCPUs (AMD EPYC, Intel Xeon).", "one phase's r²SCAN+rVV10 relaxations in our DFT code as a clamped film, with starts and steps from PET-MAD, 5 runs (96 atoms): 215 to 1,187 s each on 8 vCPUs (Intel Xeon).", "r²SCAN+rVV10 single points in our DFT code, with a search for lower electronic states and Bader charges (96 atoms): 1,203 s on 8 vCPUs (Intel Xeon).", "the phases, bands and saddle relaxed again in r²SCAN, in our DFT code, with steps from PET-MAD (96 atoms): 386 s on 8 vCPUs (Intel Xeon).", "tighter r²SCAN relaxations of the phases in our DFT code (96 atoms): 268 s on 8 vCPUs (Intel Xeon).", "r²SCAN single points in our DFT code, with a search for lower electronic states (96 atoms): 422 s on 8 vCPUs (Intel Xeon).", "the phases, bands and saddle relaxed again in PBEsol, in our DFT code, with steps from PET-MAD (96 atoms): 217 s on 8 vCPUs (Intel Xeon).", "tighter PBEsol relaxations of the phases in our DFT code (96 atoms): 147 s on 8 vCPUs (Intel Xeon).", "PBEsol single points in our DFT code, with a search for lower electronic states (96 atoms): 185 s on 8 vCPUs (Intel Xeon).", "the phases, bands and saddle relaxed again in LDA, in our DFT code, with steps from PET-MAD (96 atoms): 395 s on 8 vCPUs (Intel Xeon).", "tighter LDA relaxations of the phases in our DFT code (96 atoms): 79 s on 8 vCPUs (Intel Xeon).", "LDA single points in our DFT code, with a search for lower electronic states (96 atoms): 84 s on 8 vCPUs (Intel Xeon).", "HSE06 single points in our DFT code, with a search for lower electronic states (96 atoms): 2,352 s on 16 vCPUs (Intel Xeon)."]}